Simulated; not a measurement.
{"formula": "Tl3SeI", "space_group": "P6_3/mmc", "property": "relaxed structure and formation energy", "method": {"name": "r²SCAN+rVV10", "program": "our DFT code"}, "notes": ["A learned potential took the relaxation's first steps, and DFT finished it. No distortion of lower symmetry was looked for, except any that an order of spins or orbitals brings, so the crystal may be unstable against one.", "The values with spin–orbit coupling rest on a further run, with no atom moved. All the others leave it out. In our tests on six compounds, our DFT code and VASP differed by 0.01 eV per atom on average in the coupling's effect on the formation energy.", "The hull is built from a list of measured and predicted phases of these elements, in the same method. Most of those were relaxed by a learned potential and then loosely by DFT, which in a few left the potential's cell as it was.", "Without spin–orbit coupling, which lowers free atoms of Tl, Pb, Bi and Po, the cohesive energy is too high.", "The formation energy is relative to hcp Tl, trigonal Se and solid I₂.", "Without spin–orbit coupling, the gap in r²SCAN+rVV10 of a halide of Tl or Pb is typically about 10% too narrow.", "With spin–orbit coupling a gap in r²SCAN+rVV10 is usually too narrow, so it needn't be nearer the real one than the gap without."], "structure": {"cell": {"a": 7.429, "c": 7.562}, "sites": [["Tl", "6h", 0.8219, 0.6438, 0.25], ["Se", "2a", 0, 0, 0], ["I", "2c", "1/3", "2/3", 0.25]], "relaxed_in": "r²SCAN+rVV10", "before_relaxation": {"source": "a calculated one, made by putting other elements into a structure from the Materials Project or the Crystallography Open Database and relaxing it with the learned potential PET-OMat", "space_group": "P6_3/mmc", "cell": {"a": 7.612, "c": 7.993}, "sites": [["Tl", "6h", 0.8265, 0.653, 0.25], ["Se", "2a", 0, 0, 0], ["I", "2c", "1/3", "2/3", 0.25]]}}, "values": {"formation_energy_eV_per_atom": -0.52, "energy_above_hull_meV_per_atom": 38, "cohesive_energy_eV_per_atom": 2.76, "band_gap_eV": 1.33, "gap_is_direct": true, "least_direct_gap_eV": 1.33, "density_g_per_cm3": 7.52, "volume_Å3_per_atom": 36.15, "magnetic_order": "none", "formation_energy_with_spin_orbit_eV_per_atom": -0.448, "band_gap_with_spin_orbit_eV": 1.1, "least_direct_gap_with_spin_orbit_eV": 1.1, "dimensions_of_bonding": 3, "is_polar": false, "nearest_neighbours_Å": {"Tl–Se": 2.97, "Tl–I": 3.72}, "neighbours": {"Tl": "2 Se at 2.97 Å (79° apart), 2 Tl at 3.46 Å and 4 I (2 at 3.72 and 2 at 4.28 Å) [2 more Tl at 3.97 Å]", "Se": "6 Tl at 2.97 Å", "I": "12 Tl (6 at 3.72 and 6 at 4.28 Å)"}, "lowest_mixture_of_other_formulas": [{"formula": "Tl5Se2I", "space_group": "I4/mcm", "share_of_atoms": 0.686, "formation_energy_eV_per_atom": -0.513, "structure_is_from": "the Materials Project"}, {"formula": "Tl6SeI4", "space_group": "P4/mnc", "share_of_atoms": 0.314, "formation_energy_eV_per_atom": -0.655, "structure_is_from": "the Materials Project"}], "energy_above_that_mixture_meV_per_atom": 38}, "notes_on_the_results": {"notes": ["Through its 2 Se and 4 I, Tl shares faces with 8 Tl, edges with 4 Tl, and corners with 22 Tl (Tl–Se/I–Tl 114 to 180°).", "Another structure of this formula, one from Alexandria in space group R-3, lies 14 meV per atom above the crystal.", "No moments survive from a start with parallel spins.", "The band gap is direct, at M."], "on_the_method": {"known_error": "On compounds with a large volume per atom in our tests, it missed measured formation enthalpies by 0.06 eV per atom and volumes by 1.7% on average. Its competing phases and elements may have used any of our builds. Put on one zero, their energies agreed within 0.13 meV per atom in nine of ten, but about one magnetic run in fifty ended in another state."}}, "run_times": {"relaxation_and_ground_state": ["The learned potential PET-MAD, first guess at the structure, which DFT may not use (10 atoms): 8 s on 4 vCPUs (AMD EPYC).", "Our DFT code, r²SCAN+rVV10 single point, 2 runs (10 atoms, 3×3×3 k-mesh): 4 s and 7 s (spin-polarised) on 4 vCPUs (AMD EPYC 9R45).", "Our DFT code, r²SCAN+rVV10 relaxation, 2 runs (10 atoms): 9 s (5×5×5 k-mesh, 2 steps) and 15 s (3×3×3 k-mesh, 6 steps) on 4 vCPUs (Intel Xeon 6975P-C).", "Our DFT code, r²SCAN+rVV10 single point with band energies, 2 runs (10 atoms, 3×3×3 k-mesh): 5 s (bands at 9 k-points) and 21 s (bands at 29 k-points) on 4 vCPUs (Intel Xeon).", "Our DFT code, r²SCAN+rVV10+SOC single point with band energies (10 atoms, 3×3×3 k-mesh, bands at 7 k-points): 19 s on 4 vCPUs (Intel Xeon 6975P-C).", "Our DFT code, r²SCAN+rVV10+SOC single point with band energies (10 atoms, 3×3×3 k-mesh, with a search for the band edges over many further k-points): 3 s on one H100 GPU.", "Together these used 5.9 vCPU-minutes and 3 s of an H100."]}}